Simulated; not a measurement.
{"reaction": "[Co(C₅H₇O₂)(H₂O)₄]²⁺ + e⁻ ⇌ [Co(C₅H₇O₂)(H₂O)₄]⁺", "what": "Reduction of Co(III) with 1 × acetylacetonate, at a net charge of +2, to Co(II), with no proton", "ligand": {"name": "acetylacetonate", "as_a_neutral_molecule": "C₅H₈O₂", "SMILES_without_its_movable_protons,_and_with_its_donors_numbered": "CC(=[O:1])[CH-:3]C(C)=[O:2]"}, "about": "An equilibrium in water at 25 °C and infinite dilution, of the sort that decides what wet etches, cleans and polishes dissolve and keep in solution. A complex here has one central atom, and is given in its lowest form found, with whatever number of bound waters that has. Ions and ligands are crossed to fill series, so many of these species would really precipitate, polymerise or react further, or form too slowly to be seen, and none of that is considered.", "series": ["Reduction of M(III) with 1 × acetylacetonate, at a net charge of +2, to M(II), with no proton", "Reduction of Co(III) with 1 × L, at a net charge of +2, to Co(II), with no proton", "Reduction of Co(III) with n × acetylacetonate, at a net charge of +3 − n, to Co(II), with no proton", "Reduction of Co(III) with 1 × acetylacetonate, at a net charge of q, to Co(II), with no proton"], "method": {"solvent": "There are two models of the water, both inside a continuum. The fuller one gives each solute 12 explicit outer waters, beyond any that are bound to its centre. The other has no outer waters. The continuum has no hydrogen bonds, and hydrates small or highly charged ions too weakly, so without outer waters a reaction that neutralises charge is often too favourable by many powers of ten.", "structures": "The learned potential OrbMol-v2, with a cheap continuum and corrections from DFT, searched the number of bound waters, the donors, the protons' places, the shape and the conformation. The lowest forms were then relaxed in B3LYP-D4 by PySCF, in C-PCM water with SMD's radii, with def2-SVP on H to F, def2-TZVP on heavier atoms (less the main groups' f functions), and diffuse functions on N, chalcogens and halogens. They were ranked by their free energy in ωB97M-V, the main method, less 8 kJ/mol for each bound water, which is our estimate of its gain from outer waters. The lowest was given outer waters, as were any close second and any likely form with one or two more bound waters, which may last only among outer ones. The lowest of those was then taken, by that method and the potential's vibrations, or by DFT's own where those were in doubt. It's used in every method. The model with no outer waters uses the form from which that cluster was begun, which needn't be its own lowest. Except under its clusters, a species is described below as it is with no outer waters.", "outer_waters": "The learned potential searched about 250 arrangements of the outer waters on that form, and B3LYP-D4 relaxed the whole of the likeliest cluster in which the solute keeps its protons and ligands. Its vibrations are from one-sided differences of DFT's forces, less the potential's estimate of their anharmonic error. A solute X has the chemical potential of X(H₂O)₁₂, less that of (H₂O)₁₂ at a twelfth of the liquid's concentration. One minimum so stands for the liquid's many arrangements. Bound waters may come off as it relaxes, which leaves more than 12 outer ones, and those further ones are subtracted at water's own chemical potential. The solute's conformation isn't searched again among the waters, so it may keep an inner hydrogen bond that they would really open. A free ligand, or an ion with only water's ligands, usually has the mean of two or three independent searches. Any CCSD(T) value with outer waters is ωB97M-V's, plus what CCSD(T) changes in the reaction without them, in which each proton is for this counted as H₃O⁺ less H₂O. There is none if a species has another form among the waters.", "free_energies": "All methods share the terms for nuclear motion: a rigid rotor with B3LYP-D4's unscaled harmonic vibrations, from differences of its forces, with Grimme's free-rotor entropy for modes under about 100 cm⁻¹. Small imaginary wavenumbers, which waters' nearly free turns often give, count as real. The terms include the spin's multiplicity and the symmetry number, which for a complex and its clusters is that of its donors on the nearest ideal polyhedron, halved if it's chiral and its ligand isn't. A linear complex has the whole molecule's, if that is larger. Other forms, conformers and orbital degeneracy aren't counted. Solutes are at 1 mol/L, and water is the pure liquid.", "stand_ins": "So it searched again, with a closed-shell element standing in for the centre, for the forms of [Co(C₅H₇O₂)(H₂O)₄]²⁺. DFT relaxed both results with the real element, and the second was taken if it was clearly lower or a new form.", "energies": "Final energies are single points by PySCF, in the def2-TZVPD basis with density fitting, in SMD's continuum of water at 25 °C, with SMD18's radii for Br and I and at least 2 Å for each metal. Elements past Kr have def2's scalar-relativistic core potentials, and there is no other relativity, no spin–orbit coupling and no counterpoise correction. The second continuum is C-PCM, with 1.2 times the van der Waals radii (1.32 Å for H, and at least 2.4 Å for metals) and no surface tensions. The values in a vacuum are on the same structures. There most ions with two or more negative charges don't bind their last electrons, which only the basis holds in. Open shells are unrestricted. Several fillings of the centre's open shell were tried where its levels lie close. ", "water": "With outer waters, a water molecule's chemical potential is the step from (H₂O)₁₂ to (H₂O)₁₃, by the means of about 16 searches of each. Without them, it's that of one molecule in the continuum, at 55.34 mol/L.", "protons": "With outer waters, the proton's chemical potential is calculated, as the step from (H₂O)₁₂ to H⁺(H₂O)₁₂. Without them it isn't calculated: its hydration free energy is −1112.5 kJ/mol, which Tissandier and colleagues derived from measurements (as given by Kelly, Cramer and Truhlar, J. Phys. Chem. B 111, 408).", "electrons": "The electron is at the standard hydrogen electrode, with H₂ gas at 1 bar calculated in the same method.", "properties": "Charges, spins and Wiberg's bond orders are of ωB97M-V's orbitals in SMD, in intrinsic atomic orbitals that are built on the free atoms' Hartree–Fock orbitals. The frontier levels are that calculation's too, where the lowest empty one is often a diffuse state, and the dipole is about the centre of mass.", "tests": "Of 464 species that were searched again with twice the starts, 13 came out over 14 kJ/mol lower with outer waters, which is 2.5 powers of ten in a constant, and 13 as much higher. The largest fall was 25 kJ/mol. Of 925 searches of outer waters on ions that had several, 1 ended over 25 kJ/mol above their middle one, or the lower of two. Such a stray is left out, but wouldn't be noticed in a complex with a ligand, which nearly always has only one. In 189 reactions with no outer waters, ωB97M-V/def2-QZVPPD was 2.9 kJ/mol from the main method on average (4.2% of their free energies' mean size). In 189 reactions with no outer waters, ωB97M-V by Psi4 was 0.9 kJ/mol from the main method on average (1.3% of their free energies' mean size).", "runs": "The runs below include those on rival forms, whose warnings needn't apply to the forms that are used."}, "results": [{"model": "with 12 outer waters", "equation": "[Co(C₅H₇O₂)(H₂O)₄]²⁺ + e⁻ ⇌ [Co(C₅H₇O₂)(H₂O)₄]⁺", "known_error": "Against 76 potentials that were measured, or follow from measured constants, ωB97M-V's values with 12 outer waters were 0.20 V off on average (34% of their mean size), with a mean error of +0.12. The other methods' average misses were: PBE0-D3(BJ) 0.19, r²SCAN-D4 0.31, CCSD(T) 0.08 (on 12). Between like-charged cases that differ only in the ion or the ligand, the 104 changes were off by 35% of their measured mean size, and 96% of the 83 of 0.2 V or more had the right sign. Within one oxidation state, the 46 changes were off by 14% of their measured mean size, and 100% of the 35 of 0.2 V or more had the right sign. The check of ωB97M-V, whose marks were 0.3 V, 50% and 85%, was passed. For the 13 with this case's charges, the mean error was +0.08, with a standard deviation of 0.17. For the 7 with this ion, the mean error was +0.07, with a standard deviation of 0.13. Too few have this ligand to give an error for those.", "scatter": "Independent searches of one solute's outer waters scatter by about 6 kJ/mol, which here is a standard deviation of about 0.08 in the value.", "standard potential against the hydrogen electrode, in V": {"ωB97M-V": 1.23, "PBE0-D3(BJ)": 1.46, "r²SCAN-D4": 0.49}, "agreement": "The 3 methods agree in sign, and span 0.97, or 79% of ωB97M-V's value. They share the structures and the model of the water, whose errors aren't in that spread."}, {"model": "with no outer waters", "equation": "[Co(C₅H₇O₂)(H₂O)₄]²⁺ + e⁻ ⇌ [Co(C₅H₇O₂)(H₂O)₄]⁺", "known_error": "Against 76 potentials that were measured, or follow from measured constants, ωB97M-V's values with no outer waters were 0.47 V off on average (83% of their mean size), with a mean error of +0.43. The other methods' average misses were: PBE0-D3(BJ) 0.36, r²SCAN-D4 0.27, LC-ωPBE-D3(BJ) 0.44, CCSD(T) 0.29 (on 12). Between like-charged cases that differ only in the ion or the ligand, the 104 changes were off by 29% of their measured mean size, and 99% of the 83 of 0.2 V or more had the right sign. Within one oxidation state, the 46 changes were off by 18% of their measured mean size, and 100% of the 35 of 0.2 V or more had the right sign. The check of ωB97M-V, whose marks were 0.3 V, 50% and 85%, was missed. For the 13 with this case's charges, the mean error was +0.54, with a standard deviation of 0.17. For the 7 with this ion, the mean error was +0.54, with a standard deviation of 0.31. Too few have this ligand to give an error for those.", "standard potential against the hydrogen electrode, in V": {"ωB97M-V": 1.92, "PBE0-D3(BJ)": 1.88, "r²SCAN-D4": 0.98, "LC-ωPBE-D3(BJ)": 1.73}, "agreement": "The 4 methods agree in sign, and span 0.94, or 49% of ωB97M-V's value. They share the structures and the model of the water, whose errors aren't in that spread.", "in_another_continuum": {"ωB97M-V in C-PCM": 2.21}}], "free_energy's_parts_kJ_per_mol, with H₂ as the reductant": {"ωB97M-V energy in a vacuum": 433.5, "ωB97M-V SMD solvation": 547.9, "the protons' cited hydration": -1112.5, "B3LYP-D4 nuclear motion, with spin and symmetry": -53.7, "total with no outer waters": -184.8, "ωB97M-V change to the model with outer waters": 65.7, "total with 12 outer waters": -119.1}, "species": [{"species": "[Co(C₅H₇O₂)(H₂O)₄]²⁺", "spin": "singlet", "spins_tried": ["singlet", "quintet"], "coordination_number": 6, "shape": "octahedral", "opposite_each_other": ["H₂O and H₂O", "H₂O and carbonyl O of C₅H₇O₂", "H₂O and carbonyl O of C₅H₇O₂"], "bonds_to_the_centre": [{"donor": "carbonyl O of C₅H₇O₂", "B3LYP-D4_lengths_Å": [1.849, 1.85], "ωB97M-V_bond_orders": [0.47, 0.47]}, {"donor": "H₂O", "B3LYP-D4_lengths_Å": [1.928, 1.929, 1.959, 1.959], "ωB97M-V_bond_orders": [0.34, 0.34, 0.28, 0.28]}], "ωB97M-V_charges_e": {"Co": 1.48, "C₅H₇O₂": -0.3, "H₂O, on average": 0.21}, "most_positive_proton": {"on": "O", "ωB97M-V_charge_e": 0.452, "B3LYP-D4_bond_length_Å": 0.975}, "ωB97M-V_levels_eV": {"highest filled": -9.494, "lowest empty": -0.876}, "ωB97M-V_dipole_D": 11.33, "ωB97M-V_SMD_solvation_energy_kJ_per_mol": -866.4, "B3LYP-D4_zero_point_energy_kJ_per_mol": 570.2, "symmetry_number": 2, "searched": {"relaxations by the learned potential": 660, "constitutions ranked by DFT": 49, "forms that DFT began to relax": 23}, "other_forms": [{"form": "[Co(C₅H₇O₂)(H₂O)₄]²⁺", "spin": "quintet", "shape": "octahedral", "donors": {"carbonyl O of C₅H₇O₂": 2, "H₂O": 4}, "free_energy_above_it_with_no_outer_waters_kJ_per_mol": {"ωB97M-V": -27.2, "PBE0-D3(BJ)": -37.7, "r²SCAN-D4": 36.1, "LC-ωPBE-D3(BJ)": -32.7}}], "B3LYP-D4_harmonic_wavenumbers_cm⁻¹": "55 73 77 95 117 126 140 152 159 171 192 201 207 219 232 270 271 305 323 331 425 438 447 450 487 492 572 588 604 654 664 682 685 718 760 782 810 820 844 971 976 1026 1034 1037 1052 1215 1311 1353 1357 1376 1415 1416 1427 1443 1552 1581 1585 1588 1591 1596 3041 3041 3119 3119 3171 3171 3240 3694 3698 3702 3705 3768 3769 3773 3774", "B3LYP-D4_atoms_Å": "Co 0.000 0.000 0.000; C -4.072 -0.308 0.623; C -2.766 0.286 0.190; O -1.742 -0.456 0.425; C -2.714 1.548 -0.415; C -1.533 2.171 -0.837; C -1.562 3.528 -1.473; O -0.356 1.664 -0.723; H -4.213 -1.278 0.119; H -4.036 -0.505 1.707; H -4.914 0.356 0.395; H -3.651 2.080 -0.564; H -1.125 3.461 -2.483; H -2.583 3.923 -1.537; H -0.931 4.216 -0.888; O 0.183 0.835 1.728; O -0.267 -0.792 -1.738; O 0.541 -1.703 0.802; O 1.879 0.310 -0.458; H 0.670 0.274 2.358; H 0.576 -0.958 -2.200; H 2.029 1.230 -0.745; H -0.228 -2.274 0.981; H -0.723 -1.652 -1.692; H 1.142 -2.230 0.245; H 0.667 1.680 1.687; H 2.499 0.156 0.278", "forms_compared_with_outer_waters": {"about": "Each is from its own search, and as DFT left it. Their free energies are by ωB97M-V and B3LYP-D4's vibrations, since the learned potential's were in doubt here.", "forms": [{"form": "[Co(C₅H₇O₂)(H₂O)₄]²⁺", "spin": "singlet", "shape": "octahedral", "donors": {"carbonyl O of C₅H₇O₂": 2, "H₂O": 4}, "free_energy_kJ_per_mol": 0}, {"form": "[Co(C₅H₇O₂)(H₂O)₄]²⁺", "spin": "quintet", "shape": "octahedral", "donors": {"carbonyl O of C₅H₇O₂": 2, "H₂O": 4}, "free_energy_kJ_per_mol": 17}]}, "its_clusters_with_outer_waters": [{"hydrogen_bonds_given_to_the_outer_waters": 8, "hydrogen_bonds_taken_from_them": 1, "ωB97M-V_charge_on_them_e": 0.67, "B3LYP-D4_bonds_to_the_centre_Å": {"carbonyl O of C₅H₇O₂": [1.869, 1.879], "H₂O": [1.918, 1.925, 1.938, 1.942]}, "ωB97M-V_chemical_potential_less_that_with_no_outer_waters_kJ_per_mol": -66.4}], "the_first_cluster's_B3LYP-D4_atoms_Å": "Co 0.000 0.000 0.000; C -4.055 0.409 0.858; C -2.686 0.768 0.360; O -1.768 -0.094 0.631; C -2.468 1.970 -0.319; C -1.204 2.428 -0.722; C -1.043 3.788 -1.335; O -0.115 1.768 -0.596; H -4.313 -0.606 0.521; H -4.045 0.395 1.960; H -4.812 1.124 0.513; H -3.324 2.619 -0.493; H -0.574 3.684 -2.326; H -2.002 4.311 -1.431; H -0.358 4.384 -0.711; O 0.543 0.648 1.729; O -0.598 -0.582 -1.727; O 0.232 -1.828 0.613; O 1.818 0.008 -0.670; H 1.119 0.008 2.233; H 0.084 -1.159 -2.169; H 2.171 0.932 -0.803; H -0.592 -2.382 0.600; H -1.422 -1.166 -1.669; H 0.923 -2.359 0.136; H 1.062 1.506 1.668; H 2.476 -0.450 -0.078; O 2.222 -3.212 -0.575; H 2.332 -4.143 -0.332; H 2.907 -2.705 -0.078; O 1.883 2.921 1.539; H 2.325 2.839 0.660; H 2.601 3.007 2.184; O 2.911 2.437 -0.953; H 3.896 2.407 -1.064; H 2.574 2.994 -1.671; O 1.051 -2.360 -2.884; H 1.677 -2.086 -3.571; H 1.594 -2.706 -2.136; O 2.071 -1.044 3.144; H 1.424 -1.730 3.470; H 2.467 -0.649 3.935; O 3.530 -1.353 0.885; H 4.451 -1.067 0.982; H 3.114 -1.295 1.782; O -2.639 -2.233 -1.697; H -2.249 -2.869 -2.345; H -2.540 -2.675 -0.826; O 0.190 -2.769 3.977; H -0.648 -2.389 3.620; H 0.259 -3.648 3.575; O -1.249 -3.785 -3.513; H -0.373 -3.373 -3.331; H -1.140 -4.722 -3.289; O 5.617 2.324 -1.217; H 6.079 2.378 -0.365; H 5.918 1.486 -1.604; O -2.111 -1.689 2.912; H -2.844 -1.358 3.451; H -1.971 -1.020 2.205; O -2.002 -3.359 0.766; H -2.259 -2.979 1.637; H -1.873 -4.309 0.907"}, {"species": "[Co(C₅H₇O₂)(H₂O)₄]⁺", "spin": "quartet", "spins_tried": ["quartet"], "ωB97M-V_⟨S²⟩": 3.755, "coordination_number": 6, "shape": "octahedral", "opposite_each_other": ["H₂O and H₂O", "H₂O and carbonyl O of C₅H₇O₂", "H₂O and carbonyl O of C₅H₇O₂"], "bonds_to_the_centre": [{"donor": "carbonyl O of C₅H₇O₂", "B3LYP-D4_lengths_Å": [2.019, 2.02], "ωB97M-V_bond_orders": [0.22, 0.21]}, {"donor": "H₂O", "B3LYP-D4_lengths_Å": [2.151, 2.155, 2.156, 2.185], "ωB97M-V_bond_orders": [0.14, 0.14, 0.15, 0.14]}], "ωB97M-V_charges_e": {"Co": 1.41, "C₅H₇O₂": -0.74, "H₂O, on average": 0.08}, "ωB97M-V_spin_on_the_centre": 2.78, "most_positive_proton": {"on": "O", "ωB97M-V_charge_e": 0.432, "B3LYP-D4_bond_length_Å": 0.971}, "ωB97M-V_levels_eV": {"highest filled": -8.77, "lowest empty": 0.498}, "ωB97M-V_dipole_D": 12.0, "ωB97M-V_SMD_solvation_energy_kJ_per_mol": -318.5, "B3LYP-D4_zero_point_energy_kJ_per_mol": 547.9, "symmetry_number": 2, "searched": {"relaxations by the learned potential": 880, "constitutions ranked by DFT": 73, "forms that DFT began to relax": 18}, "other_forms": [{"form": "[Co(C₅H₇O₂)(H₂O)₃]⁺", "spin": "quartet", "shape": "trigonal bipyramidal", "donors": {"carbonyl O of C₅H₇O₂": 2, "H₂O": 3}, "free_energy_above_it_with_no_outer_waters_kJ_per_mol": {"ωB97M-V": 12.4, "PBE0-D3(BJ)": 6.9, "r²SCAN-D4": 12.0, "LC-ωPBE-D3(BJ)": 6.2}}], "B3LYP-D4_harmonic_wavenumbers_cm⁻¹": "38 41 69 81 82 91 95 100 105 124 128 134 141 160 167 171 178 211 223 233 263 289 302 317 379 382 402 409 420 432 516 538 548 557 570 583 670 678 811 950 956 1024 1028 1036 1037 1222 1285 1355 1358 1386 1423 1424 1432 1447 1549 1581 1582 1585 1585 1595 3032 3032 3106 3107 3153 3154 3214 3751 3753 3755 3756 3826 3829 3830 3831", "B3LYP-D4_atoms_Å": "Co 0.000 0.000 0.000; C 0.860 -1.468 3.961; C 1.015 -1.213 2.483; O 0.010 -0.675 1.903; C 2.217 -1.583 1.845; C 2.503 -1.479 0.469; C 3.818 -2.004 -0.050; O 1.719 -0.976 -0.409; H 0.655 -0.514 4.474; H -0.015 -2.118 4.127; H 1.749 -1.936 4.405; H 2.984 -2.038 2.472; H 4.453 -2.414 0.746; H 3.624 -2.788 -0.801; H 4.356 -1.191 -0.564; O -1.859 1.006 0.421; O 0.004 0.875 -1.965; O -1.216 -1.610 -0.759; O 1.141 1.739 0.668; H -2.303 1.390 -0.352; H -1.793 1.731 1.064; H 0.856 0.810 -2.426; H -0.650 0.512 -2.584; H -1.171 -1.740 -1.720; H -2.162 -1.534 -0.556; H 1.116 2.498 0.063; H 0.857 2.090 1.527", "its_clusters_with_outer_waters": [{"hydrogen_bonds_given_to_the_outer_waters": 8, "hydrogen_bonds_taken_from_them": 4, "ωB97M-V_charge_on_them_e": 0.24, "B3LYP-D4_bonds_to_the_centre_Å": {"carbonyl O of C₅H₇O₂": [2.051, 2.057], "H₂O": [2.129, 2.145, 2.16, 2.205]}, "ωB97M-V_chemical_potential_less_that_with_no_outer_waters_kJ_per_mol": -7.8}], "the_first_cluster's_B3LYP-D4_atoms_Å": "Co 0.000 0.000 0.000; C -0.696 -2.540 3.461; C -0.195 -2.094 2.112; O -0.387 -0.859 1.822; C 0.446 -3.030 1.280; C 1.032 -2.796 0.019; C 1.701 -3.939 -0.699; O 1.049 -1.669 -0.588; H -0.162 -1.983 4.248; H -1.764 -2.286 3.556; H -0.557 -3.615 3.625; H 0.525 -4.044 1.667; H 1.697 -4.867 -0.114; H 1.183 -4.112 -1.658; H 2.739 -3.659 -0.941; O -1.259 1.765 0.399; O 0.551 0.918 -1.876; O -1.760 -0.946 -0.735; O 1.667 0.990 0.917; H -1.353 2.282 -0.436; H -0.859 2.363 1.063; H 0.614 0.254 -2.598; H -0.112 1.603 -2.139; H -1.912 -0.982 -1.717; H -2.572 -0.582 -0.319; H 2.201 1.494 0.256; H 1.338 1.668 1.547; O 0.251 2.840 2.491; H -0.249 2.200 3.064; H 0.442 3.608 3.050; O -3.674 0.509 0.704; H -2.877 1.089 0.694; H -3.804 0.294 1.660; O -1.400 2.777 -2.135; H -1.217 3.681 -2.432; H -2.036 2.385 -2.789; O 0.798 -1.398 -3.295; H 1.024 -1.678 -2.375; H 1.559 -1.628 -3.849; O -3.808 0.050 3.421; H -2.905 0.392 3.625; H -4.417 0.658 3.867; O -1.993 -1.087 -3.414; H -1.030 -1.162 -3.575; H -2.254 -0.178 -3.686; O -5.738 1.809 -0.473; H -4.983 1.360 -0.008; H -5.614 2.754 -0.303; O 2.749 2.468 -1.147; H 2.237 3.243 -0.821; H 2.073 1.937 -1.621; O -5.529 1.183 -3.113; H -6.167 1.730 -3.595; H -5.626 1.445 -2.160; O -1.166 0.865 3.697; H -0.862 0.182 3.034; H -0.806 0.573 4.549; O -2.971 1.474 -3.894; H -2.960 1.829 -4.796; H -3.933 1.404 -3.642; O 1.086 4.408 0.003; H 0.295 4.471 -0.555; H 0.791 3.899 0.779"}], "run_times": ["a search by a learned potential (OrbMol-v2, with a cheap continuum), with single points and forces by B3LYP-D4 in C-PCM water in PySCF, 4 runs (30 to 33 atoms): 769 to 1,554 s each on 16 vCPUs (AMD EPYC, Intel Xeon).", "relaxation of the likeliest forms by B3LYP-D4 in C-PCM water, in PySCF, 2 runs (30 atoms): 641 to 1,126 s each on 8 vCPUs (AMD EPYC).", "a search by a learned potential (OrbMol-v2, with a cheap continuum and a closed-shell stand-in for the centre), with single points and forces by B3LYP-D4 in C-PCM water in PySCF (30 atoms): 848 s on 16 vCPUs (AMD EPYC).", "relaxation of the likeliest forms by B3LYP-D4 in C-PCM water, in PySCF, 4 runs (27 to 33 atoms): 653 to 5,769 s each on 16 vCPUs (AMD EPYC, Intel Xeon).", "a search by a learned potential (OrbMol-v2, with a cheap continuum), with single points by B3LYP-D4 in C-PCM water in PySCF (3 atoms): 18 s on 8 vCPUs (AMD EPYC).", "relaxation of the likeliest forms by B3LYP-D4 in C-PCM water, in PySCF (3 atoms): 17 s on 4 vCPUs (AMD EPYC).", "vibrations by B3LYP-D4 in C-PCM water, in PySCF, 2 runs (2 to 3 atoms): 5 to 7 s each on 4 vCPUs (AMD EPYC).", "def2-TZVPD single points in PySCF, in four functionals in SMD water, and in ωB97M-V also in C-PCM and a vacuum, 14 runs (2 to 27 atoms): 5 to 2,526 s each on 4 vCPUs (AMD EPYC, Intel Xeon).", "def2-TZVPD single points in PySCF, in four functionals in SMD water, and in ωB97M-V also in C-PCM and a vacuum (30 atoms): 1,051 s on 8 vCPUs (AMD EPYC).", "vibrations by B3LYP-D4 in C-PCM water, in PySCF, 5 runs (24 to 27 atoms): 1,083 to 1,601 s each on 16 vCPUs (AMD EPYC, Intel Xeon).", "a search of outer waters by a learned potential (OrbMol-v2, with a cheap continuum), 3 runs (63 atoms): 741 to 1,626 s each on 32 vCPUs (AMD EPYC, Intel Xeon).", "relaxation with outer waters by B3LYP-D4 in C-PCM water, in PySCF, 3 runs (63 atoms): 1,707 to 2,793 s each on 32 vCPUs (AMD EPYC).", "def2-TZVPD single points in PySCF, in three functionals in SMD water, 3 runs (63 atoms): 1,611 to 2,319 s each on 32 vCPUs (AMD EPYC, Intel Xeon).", "vibrations with outer waters by B3LYP-D4 in C-PCM water, in PySCF, 13 runs (63 atoms): 1,737 to 5,774 s each on 32 vCPUs (AMD EPYC, Intel Xeon).", "a search by a learned potential (OrbMol-v2, with a cheap continuum), with single points by B3LYP-D4 in C-PCM water in PySCF, 2 runs (30 atoms): 997 to 1,341 s each on 16 vCPUs (AMD EPYC, Intel Xeon).", "relaxation by B3LYP-D4 in C-PCM water, in PySCF (2 atoms): 17 s on 4 vCPUs (AMD EPYC)."]}